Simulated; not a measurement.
{"fragment": "CH3CCH", "formula": "C3H4", "face": "PtSi(011)", "about": "Part of a network of reactions for the thermal atomic layer deposition of PtSi on itself. The slab was cut from the crystal at rev-vdW-DF2's lattice (a = 5.657, b = 3.626, c = 5.967 Å), and is 8.2 Å thick, with its lowest 50% of atoms held and Si outermost. In rev-vdW-DF2 it had the lowest surface energy of 37 endings of 9 low-index faces that aren't polar, each in its smallest cell, at chemical potentials midway between those of the film's equilibria with its two neighbouring solids. In rev-vdW-DF2's tests of this slab with Cl, CO and an adatom, a finer k-mesh than the energies' moved an energy of adsorption by up to 0.02 eV (1.4%), and more held layers by 0.11 eV (9.7%), where the percentages are of those energies' mean size.", "method": "Plane-wave PAW DFT. rev-vdW-DF2 made the structures and vibrations, from starts that learned potentials proposed, and r²SCAN+rVV10, optB88-vdW and RPBE are single points on those structures. optB88-vdW is close kin to rev-vdW-DF2, so their agreement shows little, and RPBE has no dispersion, so it binds large fragments too weakly. A star marks what is adsorbed. Each fragment is alone in its cell on a clean face, where a film that grows is crowded and rough. Energies are electronic, with no zero-point energy unless they say so. The slab is Pt48Si48, with its lowest 48 atoms held, in a cell of 1.58 nm² by 25 Å, with a dipole correction. Its k-mesh is 2×2 shifted for structures and 2×2 shifted for energies, which are extrapolated from a Gaussian smearing of 0.2 eV. Each energy had a search for lower electronic states. rev-vdW-DF2's also tested for a magnet, and the other methods have spin only where it found one. Free molecules and solids were relaxed in rev-vdW-DF2 too, in cells and meshes of their own, and each method has one cutoff for them and the slab. Atoms count as bonded within 1.22 times the sum of their covalent radii plus 0.1 Å, and hollows of different stacking aren't told apart. Wavenumbers are with the slab held still, so by the reduced mass the stretch of a bond to one of its atoms is too low, by up to about half where that atom is much the lighter.", "search": "The learned potential PET-MAD relaxed 112 starts, which were made by docking it at random sites. It then tried 64 changes to the lowest. Another learned potential relaxed 144 more starts. DFT relaxed 2 of the proposed structures.", "known_errors": ["Against 9 binding energies of H, O and small molecules on Ru, Rh and Ir, derived from measurements, the mean absolute error was 0.33 eV (29% of the mean size) in rev-vdW-DF2, 0.49 (43%) in r²SCAN+rVV10, 0.33 (29%) in optB88-vdW and 0.29 (25%) in RPBE. In rev-vdW-DF2, all of them were too strong. RPBE's error is mostly that of NH₃ and two alkanes, which it binds too weakly or not at all. In rev-vdW-DF2, 7 differences between them of over 0.2 eV (0.61 on average) were 25% off, and 100% had the right sign. So rev-vdW-DF2 missed our pass mark (0.2 eV and 25%, with differences under 50% off and 85% right in sign). Trends between faces are barely tested. No measured case had a halogen, a precursor or a large ligand, or was on Mo or a compound.", "A random 75 early fragments were searched again, about three times as hard and from another seed. In rev-vdW-DF2 that found a state over 0.1 eV lower (3% of a mean formation energy) in 6 of them, by at most 0.8 eV. The larger ones among them had had about 50 to 65 starts on PET-MAD, where later ones have 112."], "adsorption_energy_eV": {"reaction": "CH3CCH(g) → CH3CCH*", "rev-vdW-DF2": -2.24, "r²SCAN+rVV10": -2.55, "optB88-vdW": -2.22, "RPBE": -1.69, "range": "0.86 eV, 40% of their mean size (0.33 eV without RPBE)", "signs": "agree"}, "formation_energy_eV": {"reaction": "3 CH4(g) → CH3CCH* + 4 H2(g)", "rev-vdW-DF2": 2.6, "r²SCAN+rVV10": 2.76, "optB88-vdW": 2.55, "RPBE": 3.28, "range": "0.73 eV, 26% of their mean size (0.21 eV without RPBE)", "signs": "agree"}, "desorption": {"about": "Whole, by detailed balance with an ideal gas, assuming that every collision sticks with no barrier, on 15 sites a nm². It may react sooner. The adsorbate's atoms vibrate harmonically on a rigid slab, with imaginary modes and those under 50 cm⁻¹ raised to that, which understates the entropy of what is loosely bound.", "°C": [200, 300, 400], "rev-vdW-DF2_zero_point_change_on_adsorbing_eV": 0.08, "free_energy_of_adsorption_at_10_Pa_eV": {"rev-vdW-DF2": [-0.92, -0.66, -0.4], "r²SCAN+rVV10": [-1.23, -0.97, -0.71], "optB88-vdW": [-0.91, -0.64, -0.38], "RPBE": [-0.38, -0.11, 0.15]}, "log10_rate_constant_per_s": {"rev-vdW-DF2": [-5.7, -1.7, 1.0], "r²SCAN+rVV10": [-9.0, -4.5, -1.3], "optB88-vdW": [-5.5, -1.6, 1.2], "RPBE": [0.1, 3.1, 5.1], "range": [9.1, 7.6, 6.4], "range_without_RPBE": [3.5, 2.9, 2.5]}}, "in_rev-vdW-DF2": {"bonded": "C to 1 Si (×2)", "bonds_to_the_slab_Å": {"C1–Si(s)": [1.9], "C3–Si(s)": [1.93]}, "own_bonds_Å": {"C1–H2": 1.1, "C1–C3": 1.37, "C3–C4": 1.5, "C4–H5": 1.1, "C4–H6": 1.1, "C4–H7": 1.1}, "bader_charge_e": -1.18, "bader_charges_e": {"C1": -0.69, "H2": 0.04, "C3": -0.62, "C4": 0.03, "H5": 0.01, "H6": 0.03, "H7": 0.02}, "work_function_eV": {"clean": 5.07, "with_it": 4.64}, "largest_move_of_a_slab_atom_Å": 0.21, "wavenumbers_cm-1": "48 154 175 213 300 390 428 661 764 954 1000 1056 1184 1348 1396 1415 1452 2917 2965 3002 3007", "structure_Å": "C1 0.00 0.00 1.59; H2 0.53 0.23 2.53; C3 -1.01 -0.92 1.64; C4 -1.47 -1.57 2.91; H5 -0.89 -1.25 3.78; H6 -2.54 -1.35 3.09; H7 -1.40 -2.67 2.82; Si(s) 0.46 0.86 -0.04; Si(s) -1.74 -1.50 -0.05"}, "run_times": ["a search for a fragment's poses with the learned potential PET-MAD (103 atoms): 512 s on 16 vCPUs (AMD EPYC).", "relaxations with a learned potential, and not DFT (103 atoms): 12 s on one shared H100.", "rev-vdW-DF2 relaxation of a slab, 3 runs (96 to 103 atoms): 43 to 232 s each on 16 vCPUs (AMD EPYC).", "rev-vdW-DF2 single point on a slab, with a search for lower electronic states, 3 runs (96 to 103 atoms): 25 to 383 s each on 16 vCPUs (AMD EPYC, Intel Xeon).", "r²SCAN+rVV10 single point on a slab, with a search for lower electronic states, 2 runs (96 to 103 atoms): 137 to 201 s each on 16 vCPUs (AMD EPYC).", "optB88-vdW single point on a slab, with a search for lower electronic states, 2 runs (96 to 103 atoms): 42 to 43 s each on 16 vCPUs (AMD EPYC).", "RPBE single point on a slab, with a search for lower electronic states, 2 runs (96 to 103 atoms): 25 to 40 s each on 16 vCPUs (AMD EPYC).", "rev-vdW-DF2 force constants of an adsorbate by finite differences in the DFT code, 2 runs (103 atoms): 1,003 to 1,292 s each on 16 vCPUs (Intel Xeon)."]}